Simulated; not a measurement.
{"formula": "KNaS", "space_group": "Pnma", "property": "Bader charges", "method": {"name": "r²SCAN, with Bader's analysis of the density", "program": "our DFT code", "known_error": "In our tests on over 100 crystals, our DFT code's and VASP's mean charges of an element differed by 0.01 e in the median, and by about 0.3 e at most, in perchlorates, where our DFT code's match a calculation with all the electrons."}, "notes": ["A Bader charge is not an oxidation state: in a salt it's usually smaller, and in an alloy it also counts how the atoms share the space.", "Our own script averages the atoms' charges, and gives any maximum of the density on a bond between two like atoms of a non-metal or metalloid to those atoms.", "The remaining notes are on the crystal's structure and ground state.", "The gap in r²SCAN is typically 20 to 30% too narrow, by our tests."], "values": {"mean_charges_e": {"K": 0.78, "Na": 0.82, "S": -1.6}, "mean_basin_volumes_Å3": {"K": 22.0, "Na": 10.0, "S": 42.8}}, "structure": {"cell": {"a": 7.783, "b": 4.632, "c": 8.297}, "sites": [["K", "4c", 0.0121, 0.25, 0.1845], ["Na", "4c", 0.146, 0.25, 0.5757], ["S", "4c", 0.282, 0.25, 0.8953]], "relaxed_in": "r²SCAN", "starting_structure": "a calculated one from the Materials Project"}, "ground_state": {"method": "r²SCAN", "program": "our DFT code", "energy_above_hull_meV_per_atom": 0, "magnetic_order": "none"}, "run_times": {"this_property": ["Our DFT code, r²SCAN single point with Bader charges (12 atoms, 128 k-points): 13 s on 4 vCPUs (AMD EPYC)."]}}